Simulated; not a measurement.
{"formula": "BaSn2O2(OH)2", "space_group": "P2_1/m", "property": "point defect", "of": {"defect": "Cl on O's site", "site": ["O", "2e", 0.5289, 0.25, 0.3593]}, "method": {"name": "DD-RSH-CAM supercell at one k-point, with the atoms held where r²SCAN+rVV10 left them after a search in PBEsol, and corrected for its size", "program": "VASP 6.6.1, with our DFT code for the band gap and the permittivities, and pydefect 0.10.1 for the correction", "known_error": "Seventeen donors' levels were 0.19 eV from measured ones on average, but the six deeper than 0.1 eV were 0.4 off and the worst 1.7."}, "notes": ["Charges from +3 to −1 were calculated, in a supercell of 72 atoms whose images lie 10.3 Å apart. There, at one mean-value k-point, away from Γ, VASP relaxed 17 defect structures with PBEsol, and then, with r²SCAN+rVV10, the best at each charge that the defect held. A relaxation stops, often at its first step in the second functional, once it is predicted to gain under 4 meV more in the first or 8 meV in the second, and that gain is counted. One that runs out of steps may have up to 50 meV left. The size correction (after Kumagai and Oba) uses a static permittivity of 7.1 to 15.0 by axis. Of three sites it is on the one that is lowest at a charge of +1, by 0.27 and 0.30 eV in PBEsol. Its other charges were started only there, and on another site its levels may differ. Of the four sites that O has, only three were calculated.", "VASP then ran DD-RSH-CAM on three of the defect's structures and on the perfect cell, with the atoms held. Those are the states that were stable in r²SCAN or might become so, and the hybrid hasn't tested any other charge. The valence-band top is the perfect cell's highest level, moved by r²SCAN's step from its k-point to the true top, and the gap of 3.3 eV is DD-RSH-CAM's by our DFT code. These values leave out spin–orbit coupling, which hardly changes the ground state's gap. DD-RSH-CAM's share of exact exchange falls from 100% at short range to 23% at long range, which is the inverse of the crystal's electronic permittivity, and is half way between at 0.4 Å.", "Only the nearest neighbours are listed, so longer bonds may be left out.", "In our tests on nine oxides of Zn, Cd or main-group metals, DD-RSH-CAM's gap was always wider than the measured one, by 0.7 eV on average. So this gap may be too wide, and levels may lie nearer one edge or both than is given.", "The remaining notes are on the crystal's structure and ground state.", "The gap in r²SCAN+rVV10 is typically 20 to 30% too narrow, by our tests."], "caution": "Some of these results are doubtful; see the notes after them.", "structure": {"cell": {"a": 7.181, "b": 5.731, "c": 7.514, "beta": 108.46}, "sites": [["Ba", "2e", 0.191, 0.25, 0.4351], ["Sn", "2e", 0.0873, 0.25, 0.8927], ["Sn", "2e", 0.6475, 0.25, 0.1425], ["O", "2e", 0.5289, 0.25, 0.3593], ["O", "2e", 0.7942, 0.25, 0.7081], ["O", "4f", 0.1466, 0.5013, 0.7247], ["H", "2e", 0.6348, 0.25, 0.4805], ["H", "2e", 0.7042, 0.25, 0.7808]], "relaxed_in": "r²SCAN+rVV10", "starting_structure": "a measured one from the Crystallography Open Database"}, "values": {"host_band_gap_eV": 3.33, "stable_charges": [1, -1], "transition_levels": [{"charges": "+1/-1", "above_valence_band_eV": 2.55, "below_conduction_band_eV": 0.78}]}, "ground_state": {"method": "r²SCAN+rVV10", "program": "our DFT code", "energy_above_hull_meV_per_atom": 30, "magnetic_order": "none"}, "notes_on_the_results": {"notes": ["As the Fermi level rises through the gap, the defect's charge goes from +1 to −1. (+1/−1) lies 2.55 eV above the valence-band top and 0.78 eV below the conduction-band bottom. It takes more than one electron at once (negative U), and there the charge 0 lies 0.66 eV higher by a hydrogen-like estimate.", "Counting from the valence-band top, the study from r²SCAN+rVV10's energies, in HSE06's gap of 2.7 eV, has (+1/−1) at 1.76 eV. That puts (+1/−1) 0.89 eV below HSE06's conduction-band bottom.", "At a charge of +1, it has 1 H at 1.90 Å, where O had 1 H at 0.98 Å, and one H atom has moved 1.0 Å away from the defect's site. At a charge of −1, it has 1 Sn at 2.47 Å, 1 Ba at 2.96 Å and 1 H at 3.00 Å, where O had 1 H at 0.98 Å, 1 Sn at 2.06 Å and 1 Ba at 2.66 Å (of which 1 H is now 3.35 Å away), and lies 0.4 Å off the site, and one H atom has moved 2.6 Å away from the defect's site.", "At a charge of +1, DD-RSH-CAM leaves a force of 2.0 eV/Å, net of any in the perfect cell, on an atom, so that state might gain up to some tenths of an eV by relaxing.", "At a charge of −1 the extra electrons spread widely from each of the search's usual starting structures that settled in PBEsol, whose conduction band lies too low. So three distorted starting structures were relaxed again at a k-point where that band lies 0.42 eV higher. The lowest structure that kept those electrons localised was relaxed in r²SCAN+rVV10 at the usual k-point, and kept them there too.", "The remaining notes are on the crystal's structure and ground state.", "The crystal's relaxation began in space group P2_1 with 18 atoms in the primitive cell, and ended within 0.03 Å of the higher symmetry of space group P2_1/m."]}, "run_times": {"this_property": ["Our DFT code, r²SCAN DFPT permittivity and Born charges with their ground state (18 atoms, 60 k-points, further k-points of its own for the field's response): 28 s on 16 vCPUs (AMD EPYC).", "Our DFT code, RPA@r²SCAN dielectric matrix at one q-point with its ground state (18 atoms, 2 k-points, 1,224 empty bands, 150 eV screening cutoff): 45 s on 16 vCPUs (Intel Xeon).", "Our DFT code, DD-RSH-CAM single point (18 atoms, 36 k-points): 2.8 min on 16 vCPUs (Intel Xeon).", "Our DFT code, DD-RSH-CAM's screened stand-in single point with band energies (18 atoms, 36 k-points, bands at 2 k-points): 2.6 min on 16 vCPUs (Intel Xeon).", "Our DFT code, r²SCAN single point (18 atoms, 36 k-points): 29 s on 4 vCPUs (AMD EPYC).", "Our DFT code, r²SCAN single point (18 atoms, 150 k-points): 12 s on 16 vCPUs (AMD EPYC).", "Our DFT code, r²SCAN single point with band energies, 2 runs (18 atoms, 36 k-points): 11 s (bands at 47 k-points) and 18 s (bands at 93 k-points) on 16 vCPUs (AMD EPYC).", "Our DFT code, r²SCAN single point with band energies (18 atoms, 36 k-points, bands at 27 k-points): 45 s on 4 vCPUs (AMD EPYC).", "Our DFT code, HSE06 single point with band energies (18 atoms, 36 k-points, bands at 2 k-points): 88 s on 16 vCPUs (AMD EPYC).", "Our DFT code, r²SCAN single point with band energies (18 atoms, 64 k-points, bands at 4 k-points): 38 s on 4 vCPUs (Intel Xeon).", "Our DFT code, r²SCAN DFPT Γ-point phonons, permittivity and Born charges with their ground state (18 atoms, 60 k-points, further k-points of its own for the field's response): 46 s on 16 vCPUs (AMD EPYC).", "pydefect, finite-size charge corrections, 19 runs: 2 to 3 s each on 4 vCPUs (AMD EPYC), summing to 44 s.", "Its runs, timed or not, include those on the perfect crystal, and the semilocal search for the defect's structures."]}}